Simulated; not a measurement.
{"formula": "CuGaTeS", "space_group": "Cc", "property": "doping limits", "method": {"name": "r²SCAN supercells of the charged native defects, at one k-point, corrected for their size, and set against HSE06's band edges", "program": "VASP 6.6.1, with our DFT code for the band edges and the permittivity, and pydefect 0.10.1 for the correction", "known_error": "Where two crystals' limits differed by 0.75 eV or more, the one with the lower value had reached the higher measured carrier density in 26 of 26 p-type pairs, mostly against three oxides, and 36 of 47 n-type ones, and in wide gaps the limits can be too hopeful by 0.7 eV or more."}, "notes": ["The limits are from vacancies of Cu, Ga, Te and S; interstitial Cu, Ga, Te and S; the antisites S on Cu, S on Ga, Te on Cu, Te on Ga, Cu on S, Cu on Te, Ga on S, Ga on Te, Ga on Cu and Cu on Ga. Net charges are in brackets, with any spin. With its electrons paired, each is taken at its usual charges, or, if it has none, at growing charges of both signs, up to one that is too great for it, and beyond 4 only as far as its ions' full charges lead. Unpaired electrons are tried where one of those states has a level for them. A listed state needn't be the defect's stable one anywhere in the gap, and at a high charge may include carriers that the host traps beside it. The supercell has 48 atoms, and its images lie 10.6 Å apart. There, at one mean-value k-point, away from Γ, VASP relaxed 96 defect structures with PBEsol, and then, with r²SCAN, each defect's best at each charge that it held. A relaxation stops, often at its first step in the second functional, once it is predicted to gain under 4 meV more in the first or 8 meV in the second, and that gain is counted. One that runs out of steps may have up to 50 meV left. The size correction (after Kumagai and Oba) uses a static permittivity of 11.8 to 12.9 by axis.", "A limit is the Fermi level at which the first of these native defects costs nothing, and says nothing of whether a dopant dissolves or is shallow.", "The remaining notes are on the crystal's structure and ground state.", "r²SCAN puts Cu's and Ag's filled d levels too high, so such a compound's gap is typically 0.6 to 1.1 eV too narrow, and can close."], "caution": "Some of these results are doubtful; see the notes after them.", "structure": {"cell": {"a": 8.021, "b": 8.025, "c": 6.854, "beta": 124.91}, "sites": [["Cu", "4a", 0, 0.1517, 0], ["Ga", "4a", 0.0433, 0.3916, 0.4996], ["Te", "4a", 0.1456, 0.1189, 0.7502], ["S", "4a", 0.1524, 0.3752, 0.2495]], "relaxed_in": "r²SCAN", "starting_structure": "a calculated one from the Open Quantum Materials Database"}, "values": {"host_band_gap_eV": 1.62, "p_type_limit_above_valence_band_eV": -0.22, "n_type_limit_below_conduction_band_eV": 0.66, "growth_for_these_limits": "the best for each doping"}, "ground_state": {"method": "r²SCAN", "program": "our DFT code", "energy_above_hull_meV_per_atom": 40, "magnetic_order": "none"}, "notes_on_the_results": {"notes": ["Aligned by the mean electrostatic potential, HSE06's valence-band top lies 0.53 eV below r²SCAN's, and its conduction-band bottom 0.17 eV above r²SCAN's, whose gap is 0.92 eV with the supercell's settings. These values leave out spin–orbit coupling, which narrows the ground state's gap by 0.03 eV. The chemical potentials are bounded by the crystal's competing phases, calculated in our DFT code with r²SCAN at 0 K. Any lower form of its own formula is ignored. These energies put the crystal 40 meV per atom above its competing phases of other formulas, so it is taken as level with them, which narrows the chemical potentials' range or fixes them.", "p-type limit: −0.22 eV, counted from the valence-band top into the gap, and so inside the band. Only with the Fermi level there would Ga on Cu (2+) cost nothing. By HSE06's edges that is too near the edge to tell whether p-type doping is hindered. This is with chemical potentials, counted from the elements at 0 K, of −0.20 eV for Cu, −1.18 eV for Ga, 0.00 eV for Te and −0.73 eV for S, in equilibrium with elemental Te, solid CuGaS₂ from the Materials Project, solid CuGaTe₂ from the Materials Project and solid Cu₂GaTe₃ from Alexandria. The limit depends on how stable solid Cu₂GaTe₃ really is, for which only a predicted structure was used.", "In that growth, with the Fermi level at the valence-band top, the formation energies, in the order in which the donors would pin it, are 0.45 eV for Ga on Cu (2+), 2.52 eV for interstitial Ga (3+), 0.85 eV for interstitial Cu (+), 1.80 eV for the Te vacancy (2+), 1.96 eV for Te on Cu (2+, spin 1/2), 2.00 eV for the S vacancy (2+), 3.61 eV for Ga on S (3+), 2.42 eV for interstitial Ga (2+, spin 1/2), 1.32 eV for Te on Ga (+), 4.24 eV for Ga on Te (3+), 2.85 eV for Ga on S (2+, spin 1/2), 1.47 eV for Ga on Cu (+, spin 1/2), 3.60 eV for Ga on Te (2+, spin 1/2), 1.96 eV for Te on Cu (+), 1.99 eV for Cu on S (+), 2.36 eV for Cu on Te (+), 2.36 eV for Ga on S (+), 2.48 eV for S on Cu (+), 2.48 eV for S on Ga (+), 2.65 eV for the Te vacancy (+, spin 1/2), 2.65 eV for interstitial Ga (+) and 3.77 eV for Ga on Te (+). Where a defect costs more at a greater charge, by these energies it never takes that charge with the Fermi level in the gap. Ga on Cu (2+) has 2 S at 2.35 Å and 2 Te at 2.59 Å, where Cu had 2 S at 2.29 Å and 2 Te at 2.59 Å.", "n-type limit: 0.66 eV, counted from the conduction-band bottom into the gap. With the Fermi level there, the Cu vacancy (−) and Cu on Ga (−, spin 1/2) cost nothing. This is with chemical potentials, counted from the elements at 0 K, of 0.00 eV for Cu, −0.88 eV for Ga, −0.25 eV for Te and −0.99 eV for S, in equilibrium with elemental Cu, solid CuGaS₂ from the Materials Project and solid CuGaTe₂ from the Materials Project.", "In that growth, with the Fermi level at the conduction-band bottom, the formation energies, in the order in which the acceptors would pin it, are −0.66 eV for the Cu vacancy (−), −0.66 eV for Cu on Ga (−, spin 1/2), −1.23 eV for Cu on Ga (2−), −0.62 eV for the Ga vacancy (3−), −0.32 eV for the Ga vacancy (2−, spin 1/2), 0.86 eV for the S vacancy (2−), 1.39 eV for the Te vacancy (2−), 2.23 eV for Cu on Te (3−), 2.39 eV for Ga on Te (3−), 2.46 eV for Cu on S (3−), 1.65 eV for Cu on S (2−, spin 1/2), 3.33 eV for Cu on Te (4−, spin 1/2), 2.65 eV for Ga on S (3−), 1.94 eV for Ga on Te (2−, spin 1/2), 2.16 eV for Ga on S (2−, spin 1/2), 2.34 eV for Cu on Te (2−, spin 1/2), 2.45 eV for interstitial S (2−), 1.51 eV for Cu on S (−), 1.62 eV for the Te vacancy (−, spin 1/2), 3.28 eV for interstitial Te (2−), 1.83 eV for Cu on Te (−), 1.90 eV for the S vacancy (−, spin 1/2), 1.93 eV for Ga on Te (−), 2.04 eV for Ga on S (−), 2.78 eV for interstitial S (−, spin 1/2) and 3.39 eV for interstitial Te (−, spin 1/2). Where a defect costs more at a greater charge, by these energies it never takes that charge with the Fermi level in the gap. For a lower form of Cu on S (3−) there is only a rough estimate from PBEsol, by which it would pin the Fermi level later. Around the Cu vacancy (−), its 2 nearest S (at first 2.29 Å away) move about 0.05 Å outwards, and its 2 nearest Te (at first 2.59 Å away) move about 0.1 Å inwards.", "The S vacancy (+), S on Cu (3+), S on Cu (2+), S on Ga (3+), S on Ga (2+), Te on Cu (3+), Te on Ga (3+), Te on Ga (2+), Cu on S (3+), Cu on S (2+), Cu on Te (3+), Cu on Te (2+), Ga on S (5+), Ga on S (4+), Ga on Te (5+) and Ga on Te (4+) are left out, since each doesn't hold that charge here, and takes electrons from the valence band or from distant atoms. Whether a defect holds a charge was tested only in PBEsol or r²SCAN, so a state that is left out might be held with the Fermi level between r²SCAN's band edge and HSE06's. The p-type limit lies beyond r²SCAN's own band edge, so such a state could pin the Fermi level sooner. A hole or an electron in a wide orbital that is made of a band's own states is taken to move with that band's edge from r²SCAN to HSE06. The formation energies above include that change, which is 1.07 eV for Ga on S (3+), 0.53 eV for Ga on S (2+, spin 1/2), 1.07 eV for Ga on Te (+), 1.07 eV for Ga on Te (3+), 0.53 eV for Ga on Te (2+, spin 1/2), 0.53 eV for the S vacancy (−, spin 1/2), 0.17 eV for Cu on Te (2−, spin 1/2) and 0.17 eV for Cu on Te (4−, spin 1/2)."]}, "run_times": {"this_property": ["Our DFT code, r²SCAN single point (8 atoms, 60 k-points): 13 s on 4 vCPUs (AMD EPYC).", "Our DFT code, HSE06 single point with band energies (8 atoms, 80 k-points, bands at 4 k-points): 2.7 min on 16 vCPUs (AMD EPYC).", "Our DFT code, r²SCAN single point with band energies (8 atoms, 5×5×5 k-mesh, bands at 4 k-points): 18 s on 4 vCPUs (AMD EPYC).", "Our DFT code, r²SCAN DFPT Γ-point phonons, permittivity and Born charges with their ground state (8 atoms, 128 k-points, further k-points of its own for the field's response): 3.0 min on 16 vCPUs (AMD EPYC).", "pydefect, finite-size charge corrections, 147 runs: 2 to 4 s each on 4 vCPUs, summing to 5.7 min.", "Its runs, timed or not, include those on the perfect crystal, and any on an element, but not those behind its hull of competing phases."]}}